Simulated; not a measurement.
{"formula": "SnSe", "space_group": "Pnma", "property": "effective masses", "method": {"name": "r²SCAN+rVV10 without spin–orbit coupling or phonons, as the bare bands' conductivity masses, averaged over each edge's carriers at 300 K", "program": "The DFT code and BoltzTraP2 26.3.1", "known_error": "In our tests against HSE06 with spin–orbit coupling, r²SCAN's mean masses were 8% off for the electrons of 12 semiconductors and 13% off for the holes of nine, which were mostly too light."}, "notes": ["The layers lie in the bc plane.", "A carrier's mass is the harmonic mean over directions.", "The distance to the next band is the least at one k-point, among the states within 0.1 eV of the edge.", "Spin–orbit coupling on its heavy atoms can change the masses markedly.", "Coordinates of k are in the reciprocal axes of the conventional cell."], "caution": "The crystal's structure or ground state is in some doubt; see the notes after the results.", "structure": {"cell": {"a": 11.528, "b": 4.121, "c": 4.577}, "sites": [["Sn", "4c", 0.1179, 0.25, 0.1162], ["Se", "4c", 0.3536, 0.25, 0.0145]], "relaxed_in": "r²SCAN+rVV10", "starting_structure": "a calculated one from the Open Quantum Materials Database"}, "values": {"electron_mass_mₑ": 0.23, "electron_masses_by_direction_mₑ": {"along b": 0.17, "along c": 0.19, "along a": 0.5}, "electron_mass_within_layers_mₑ": 0.18, "electron_density_of_states_mass_mₑ": 0.43, "effective_density_of_conduction_states_at_300_K_per_cm3": 7e+18, "conduction_bottom_at": "near k = (0, 0.32, 0)", "distance_to_the_next_conduction_band_eV": 0.64, "hole_mass_mₑ": 0.35, "hole_masses_by_direction_mₑ": {"along c": 0.24, "along b": 0.3, "along a": 0.93}, "hole_mass_within_layers_mₑ": 0.27, "hole_density_of_states_mass_mₑ": 1.1, "effective_density_of_valence_states_at_300_K_per_cm3": 2.7e+19, "valence_top_at": "near k = (0, 0, 0.33)", "distance_to_the_next_valence_band_eV": 0.0}, "measured": ["Measured: hole mass 0.15 m_e (orthorhombic, density-of-states).", "Measured: hole mass 0.16 m_e (orthorhombic Pnma layered, single crystal, along c, 20 K, ARPES).", "Measured: hole mass 0.15 m_e (orthorhombic, distorted NaCl).", "Measured: hole mass 0.24 m_e (orthorhombic layered, along c, 77 K, ARPES)."], "ground_state": {"method": "r²SCAN+rVV10", "program": "dft", "energy_above_hull_meV_per_atom": 0, "magnetic_order": "none"}, "notes_on_the_results": {"notes": ["The remaining notes are on the crystal's structure and ground state.", "The crystal's relaxation began in space group Pmc2_1 with 8 atoms in the primitive cell, and ended within 0.03 Å of the higher symmetry of space group Pnma.", "At its size, the gap in r²SCAN+rVV10 is typically 20 to 40% too narrow, by our tests, and can be under half the real one."]}, "run_times": {"this_property": ["r²SCAN+rVV10 single point with band energies, 2 runs (8 atoms, 48 k-points): 7 s (bands at 2 k-points) and 12 s (bands at 54 k-points) on 4 vCPUs (AMD EPYC).", "r²SCAN+rVV10 single point with band energies, 5 runs (8 atoms, 48 k-points): from 10 s (bands at 246 k-points) to 13 s (bands at 270 k-points) on 16 vCPUs (AMD EPYC), summing to 55 s.", "BoltzTraP2, band interpolation and Boltzmann transport (8 atoms, 5 bands, 776 irreducible k-points): 20 s on 4 vCPUs (AMD EPYC).", "Together these used 17 vCPU-minutes."]}}